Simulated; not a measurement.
{"formula": "Ca2NiPt3As4", "space_group": "P-4m2", "property": "plasma frequency and Fermi velocity", "method": {"name": "r²SCAN", "program": "The DFT code and BoltzTraP2 26.3.1", "known_error": "In our tests on 28 metals, its plasma frequencies missed the measured ones by 13% in the median and were mostly too high, most of all in the magnets Fe and FeSn, at 1.7 and 2.6 times the measured."}, "notes": ["BoltzTraP2 interpolated the bands from 276 irreducible k-points. The sums over the Fermi surface are at 300 K, without spin–orbit coupling. The plasma frequency is Drude's, unscreened. All electrons are taken to have one mean free path λ, which isn't calculated. Correlations that make electrons heavier are left out."], "structure": {"cell": {"a": 4.307, "c": 10.043}, "sites": [["Ca", "2g", 0, 0.5, 0.2436], ["Ni", "1a", 0, 0, 0], ["Pt", "1b", 0.5, 0.5, 0], ["Pt", "2g", 0, 0.5, 0.6297], ["As", "1c", 0.5, 0.5, 0.5], ["As", "1d", 0, 0, 0.5], ["As", "2g", 0, 0.5, 0.8732]], "relaxed_in": "r²SCAN", "starting_structure": "a calculated one from the Alexandria database"}, "values": {"plasma_frequency_eV": 3.93, "rms_fermi_velocity_1e5_m_per_s": 4.64, "resistivity_times_mean_free_path_1e-16_ohm_m2": 17.0, "lowest_plasma_frequency_eV": 3.28, "highest_plasma_frequency_eV": 4.22, "resistivity_times_mean_free_path_along_best_axis_1e-16_ohm_m2": 14.4, "resistivity_times_mean_free_path_along_worst_axis_1e-16_ohm_m2": 27.1}, "ground_state": {"method": "r²SCAN", "program": "dft", "energy_above_hull_meV_per_atom": 127, "magnetic_order": "none"}, "notes_on_the_results": {"notes": ["The plasma frequency is 4.22 eV in the ab plane and 3.28 along c, with a root mean square of 3.93. On their own k-mesh, these sums have 0.51 states per eV and atom at the Fermi level.", "The resistivity times λ is 14.4 × 10⁻¹⁶ Ω m² in the ab plane and 27.1 along c, with a harmonic mean of 17.0."]}, "run_times": {"this_property": ["r²SCAN single point with band energies (10 atoms, 256 k-points, bands at 50 k-points): 56 s on 4 vCPUs (Intel Xeon).", "r²SCAN single point with band energies, 4 runs (10 atoms, 256 k-points): from 18 s (bands at 126 k-points) to 55 s (bands at 276 k-points) on 16 vCPUs (Intel Xeon), summing to 2.3 min.", "BoltzTraP2, band interpolation and Boltzmann transport, 3 runs (10 atoms, 5 bands): from 6 s (126 irreducible k-points) to 7 s (50 irreducible k-points) on 4 vCPUs (Intel Xeon), summing to 19 s.", "Together these used 42 vCPU-minutes."]}}